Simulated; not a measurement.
{"series": "Cu adatoms at steps of Ni", "what_changes": "the step", "about": "These values are gathered from the members' own records, and the series may have further members that aren't given here. A pair of members is compared in the methods that have both. The methods disagree on it if two put it in opposite orders, each by more than any stated margin, and it's otherwise too close to tell if one is within that margin. Signs are counted likewise. A percentage is null where the mean size is within the margin. Agreement between methods doesn't show that they're right.", "quantities": [{"quantity": "barrier for hopping along the step's foot, in eV", "methods_and_checks": ["Plane-wave PAW in the DFT code. Sites and paths were searched on a learned potential that was corrected to each member's first method, and were converged in every semilocal one, while any hybrid's values are single points. The steps lie only four to six rows apart, and wider terraces weren't tried. That, the slab's thinness and its k-mesh can each move a small value by a large part of itself. A barrier for hopping is the highest saddle on the lowest route that was found from the adatom's lowest site to a copy of it, less that site's energy. Against 5 measured barriers along steps, r²SCAN+rVV10's median error is 35% (0.27 eV), and against 10 measured Ehrlich–Schwoebel barriers it is 0.15 eV (120% of their mean size), with 0.68 eV the worst. PBEsol's are 39% and 136%, and RPBE's 30% and 98%. Always guessing the median measured value would err by 18% and 0.05 eV (44%), so both miss our marks. It was noticed afterwards that one measured descent probably counts from a trap at the step's brink. Counted so, r²SCAN+rVV10's median error falls to 0.10 eV (85%), which still misses. Real steps have kinks, at which descent can be easier."], "members": [{"member": "a B step (with a triangular microfacet) of Ni(111)", "RPBE": 0.319, "r²SCAN+rVV10": 0.369}, {"member": "a close-packed step of Ni(100)", "RPBE": 0.292, "r²SCAN+rVV10": 0.403}, {"member": "an A step (with a square microfacet) of Ni(111)", "RPBE": 0.302, "r²SCAN+rVV10": 0.37}], "agreement": {"margin": 0.02, "r²SCAN+rVV10 against RPBE": {"on_each_member's_sign": {"agree": 3, "disagree": 0}, "on_each_pair's_order": {"agree": 0, "disagree": 1, "too_close_to_tell": 2}, "mean_difference": 0.0763, "mean_absolute_difference_as_percent_of_the_mean_size": 25.1, "mean_absolute_difference_in_changes_between_members_as_percent_of_their_mean_size": null}}}, {"quantity": "Ehrlich–Schwoebel barrier, by a hop, in eV", "methods_and_checks": ["Plane-wave PAW in the DFT code. Sites and paths were searched on a learned potential that was corrected to each member's first method, and were converged in every semilocal one, while any hybrid's values are single points. The steps lie only four to six rows apart, and wider terraces weren't tried. That, the slab's thinness and its k-mesh can each move a small value by a large part of itself. An Ehrlich–Schwoebel barrier is the descent's saddle less that of the terrace's hop. Against 5 measured barriers along steps, r²SCAN+rVV10's median error is 35% (0.27 eV), and against 10 measured Ehrlich–Schwoebel barriers it is 0.15 eV (120% of their mean size), with 0.68 eV the worst. PBEsol's are 39% and 136%, and RPBE's 30% and 98%. Always guessing the median measured value would err by 18% and 0.05 eV (44%), so both miss our marks. It was noticed afterwards that one measured descent probably counts from a trap at the step's brink. Counted so, r²SCAN+rVV10's median error falls to 0.10 eV (85%), which still misses. Real steps have kinks, at which descent can be easier."], "members": [{"member": "a B step (with a triangular microfacet) of Ni(111)", "RPBE": 0.444, "r²SCAN+rVV10": 0.569}, {"member": "a close-packed step of Ni(100)", "RPBE": 0.183, "r²SCAN+rVV10": 0.482}, {"member": "an A step (with a square microfacet) of Ni(111)", "RPBE": 0.349, "r²SCAN+rVV10": 0.501}], "agreement": {"margin": 0.02, "r²SCAN+rVV10 against RPBE": {"on_each_member's_sign": {"agree": 3, "disagree": 0}, "on_each_pair's_order": {"agree": 2, "disagree": 0, "too_close_to_tell": 1}, "mean_difference": 0.192, "mean_absolute_difference_as_percent_of_the_mean_size": 59.0, "mean_absolute_difference_in_changes_between_members_as_percent_of_their_mean_size": 66.7}}}, {"quantity": "Ehrlich–Schwoebel barrier, by exchange, in eV", "methods_and_checks": ["Plane-wave PAW in the DFT code. Sites and paths were searched on a learned potential that was corrected to each member's first method, and were converged in every semilocal one, while any hybrid's values are single points. The steps lie only four to six rows apart, and wider terraces weren't tried. That, the slab's thinness and its k-mesh can each move a small value by a large part of itself. An Ehrlich–Schwoebel barrier is the descent's saddle less that of the terrace's hop. Against 5 measured barriers along steps, r²SCAN+rVV10's median error is 35% (0.27 eV), and against 10 measured Ehrlich–Schwoebel barriers it is 0.15 eV (120% of their mean size), with 0.68 eV the worst. PBEsol's are 39% and 136%, and RPBE's 30% and 98%. Always guessing the median measured value would err by 18% and 0.05 eV (44%), so both miss our marks. It was noticed afterwards that one measured descent probably counts from a trap at the step's brink. Counted so, r²SCAN+rVV10's median error falls to 0.10 eV (85%), which still misses. Real steps have kinks, at which descent can be easier."], "members": [{"member": "a B step (with a triangular microfacet) of Ni(111)", "RPBE": 0.344, "r²SCAN+rVV10": 0.366}, {"member": "a close-packed step of Ni(100)", "RPBE": 0.45, "r²SCAN+rVV10": 0.5}, {"member": "an A step (with a square microfacet) of Ni(111)", "RPBE": 0.545, "r²SCAN+rVV10": 0.579}], "agreement": {"margin": 0.02, "r²SCAN+rVV10 against RPBE": {"on_each_member's_sign": {"agree": 3, "disagree": 0}, "on_each_pair's_order": {"agree": 3, "disagree": 0}, "mean_difference": 0.0353, "mean_absolute_difference_as_percent_of_the_mean_size": 7.9, "mean_absolute_difference_in_changes_between_members_as_percent_of_their_mean_size": 13.9}}}, {"quantity": "energy at the step's foot, from the terrace, in eV", "methods_and_checks": ["Plane-wave PAW in the DFT code. Sites and paths were searched on a learned potential that was corrected to each member's first method, and were converged in every semilocal one, while any hybrid's values are single points. The steps lie only four to six rows apart, and wider terraces weren't tried. That, the slab's thinness and its k-mesh can each move a small value by a large part of itself. It is negative where the step's foot binds the adatom more strongly than the terrace does. It wasn't checked against measurements."], "members": [{"member": "a B step (with a triangular microfacet) of Ni(111)", "RPBE": -0.517, "r²SCAN+rVV10": -0.701}, {"member": "a close-packed step of Ni(100)", "RPBE": -0.323, "r²SCAN+rVV10": -0.359}, {"member": "an A step (with a square microfacet) of Ni(111)", "RPBE": -0.617, "r²SCAN+rVV10": -0.804}], "agreement": {"margin": 0.02, "r²SCAN+rVV10 against RPBE": {"on_each_member's_sign": {"agree": 3, "disagree": 0}, "on_each_pair's_order": {"agree": 3, "disagree": 0}, "mean_difference": -0.136, "mean_absolute_difference_as_percent_of_the_mean_size": 27.9, "mean_absolute_difference_in_changes_between_members_as_percent_of_their_mean_size": 51.4}}}, {"quantity": "adsorption energy at the step's foot, in eV", "methods_and_checks": ["Plane-wave PAW in the DFT code. Sites and paths were searched on a learned potential that was corrected to each member's first method, and were converged in every semilocal one, while any hybrid's values are single points. The steps lie only four to six rows apart, and wider terraces weren't tried. That, the slab's thinness and its k-mesh can each move a small value by a large part of itself. An adsorption energy is from the clean slab and the free atom, and is negative where the atom binds. Against 26 measured adsorption energies of metal atoms, nearly all on metals, r²SCAN+rVV10's median error is 26% (0.53 eV; always guessing the measured median gives 15%), and it binds too strongly in 21. That misses our mark of 10%."], "members": [{"member": "a B step (with a triangular microfacet) of Ni(111)", "RPBE": -2.996, "r²SCAN+rVV10": -3.935}, {"member": "a close-packed step of Ni(100)", "RPBE": -3.1, "r²SCAN+rVV10": -4.065}, {"member": "an A step (with a square microfacet) of Ni(111)", "RPBE": -3.105, "r²SCAN+rVV10": -4.09}], "agreement": {"margin": 0.02, "r²SCAN+rVV10 against RPBE": {"on_each_member's_sign": {"agree": 3, "disagree": 0}, "on_each_pair's_order": {"agree": 2, "disagree": 0, "too_close_to_tell": 1}, "mean_difference": -0.963, "mean_absolute_difference_as_percent_of_the_mean_size": 31.4, "mean_absolute_difference_in_changes_between_members_as_percent_of_their_mean_size": 42.2}}}]}